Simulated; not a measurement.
{"formula": "K4Ce3MnSe8", "space_group": "R-3m", "property": "Bader charges", "method": {"name": "r²SCAN+rVV10, with Bader's analysis of the density", "program": "our DFT code", "known_error": "In our tests on over 100 crystals, our DFT code's and VASP's mean charges of an element differed by 0.01 e in the median, and by about 0.3 e at most, in perchlorates, where our DFT code's match a calculation with all the electrons."}, "notes": ["A Bader charge is not an oxidation state: in a salt it's usually smaller, and in an alloy it also counts how the atoms share the space.", "Our own script averages the atoms' charges, and gives any maximum of the density on a bond between two like atoms of a non-metal or metalloid to those atoms.", "Electrons between the atoms, as in an electride, count as an atom's unless the density has a maximum there.", "The remaining notes are on the crystal's structure and ground state.", "r²SCAN leaves the 4f electron of trivalent Ce at the Fermi level, which can make an insulator a metal. A partly filled 4f shell has several states in r²SCAN, and a calculation can end in one that is up to 0.1 eV per atom above the lowest.", "Without a U, r²SCAN+rVV10 can turn an insulating sulfide or selenide with moments into a metal, as r²SCAN did GaV₄S₈ in our tests, though most such metals had no gap in HSE06 either.", "r²SCAN+rVV10 can give a metal moments that are too large, or that the real one lacks, and can choose the wrong order."], "caution": "The crystal's structure or ground state is in some doubt; see the notes after the results.", "structure": {"cell": {"a": 8.484, "c": 22.617}, "sites": [["K", "3a", 0, 0, 0], ["K", "9e", 0.5, 0, 0], ["Ce", "9d", 0.5, 0, 0.5], ["Mn", "3b", 0, 0, 0.5], ["Se", "6c", 0, 0, 0.2383], ["Se", "18h", 0.1621, 0.8379, 0.5685]], "relaxed_in": "r²SCAN+rVV10", "starting_structure": "a calculated one from the Alexandria database"}, "values": {"mean_charges_e": {"K": 0.8, "Ce": 1.85, "Mn": 1.22, "Se": -1.24}, "mean_basin_volumes_Å3": {"K": 21.5, "Ce": 20.5, "Mn": 14.1, "Se": 38.5}}, "ground_state": {"method": "r²SCAN+rVV10", "program": "our DFT code", "energy_above_hull_meV_per_atom": 26, "magnetic_order": "ferromagnetic", "kind_of_order_is_decided_in_this_method": false}, "notes_on_the_results": {"notes": ["The remaining notes are on the crystal's structure and ground state.", "The magnetic order is undecided, since the lowest states are too close to rank with confidence.", "The ground state's Fermi level lies less than 0.1 eV above a gap of about 0.3 eV, with 2 electrons between them for every 16 atoms, and less than 0.1 eV below a gap of about 0.7 eV, with 1 hole between them for every 16 atoms."]}, "run_times": {"this_property": ["Our DFT code, r²SCAN+rVV10 single point with Bader charges (16 atoms, 8×8×8 k-mesh, spin-polarised): 5.9 min on 16 vCPUs (Intel Xeon)."]}}